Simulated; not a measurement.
{"formula": "Rb2PbCr2O8", "space_group": "R-3m", "property": "Bader charges", "method": {"name": "r²SCAN, with Bader's analysis of the density", "program": "our DFT code", "known_error": "In our tests on over 100 crystals, our DFT code's and VASP's mean charges of an element differed by 0.01 e in the median, and by about 0.3 e at most, in perchlorates, where our DFT code's match a calculation with all the electrons."}, "notes": ["Sites are numbered by element in the order of the structure's list, and are given only where an element's atoms differ by 0.05 e or more.", "A Bader charge is not an oxidation state: in a salt it's usually smaller, and in an alloy it also counts how the atoms share the space.", "Our own script averages the atoms' charges, and gives any maximum of the density on a bond between two like atoms of a non-metal or metalloid to those atoms.", "The values leave out spin–orbit coupling.", "The remaining notes are on the crystal's structure and ground state.", "In a chromate or an alkali metal's vanadate, the gap in r²SCAN can be too wide, as four were by 15 to 23% in our tests.", "With spin–orbit coupling a gap in r²SCAN is usually too narrow, so it needn't be nearer the real one than the gap without."], "structure": {"cell": {"a": 5.766, "c": 21.778}, "sites": [["Rb", "6c", 0, 0, 0.1979], ["Pb", "3a", 0, 0, 0], ["Cr", "6c", 0, 0, 0.3969], ["O", "6c", 0, 0, 0.3228], ["O", "18h", 0.1566, 0.8434, 0.5786]], "relaxed_in": "r²SCAN", "starting_structure": "a calculated one from the Materials Cloud three-dimensional crystals database, as copied in the data set Massive Atomic Diversity"}, "values": {"mean_charges_e": {"Rb": 0.89, "Pb": 1.59, "Cr": 2.17, "O": -0.96}, "charges_of_unlike_sites_e": {"O1": -0.91, "O2": -0.98}, "mean_basin_volumes_Å3": {"Rb": 23.1, "Pb": 21.2, "Cr": 7.1, "O": 15.9}}, "ground_state": {"method": "r²SCAN", "program": "our DFT code", "energy_above_hull_meV_per_atom": 0, "magnetic_order": "none"}, "run_times": {"this_property": ["Our DFT code, r²SCAN single point with Bader charges (13 atoms, 196 k-points): 12 s on 4 vCPUs (AMD EPYC)."]}}